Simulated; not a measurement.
{"formula": "SrCaNiF6", "space_group": "P-31c", "property": "relaxed structure and formation energy", "method": {"name": "r²SCAN+U (U = 2.4 eV on Ni)", "program": "dft", "known_error": "On oxides and halides with a U in our tests, it missed measured formation enthalpies by 0.03 eV per atom and volumes by 1% on average. Its competing phases and elements may have used any of our builds. Put on one zero, their energies agreed within 0.13 meV per atom in nine of ten, but about one magnetic run in fifty ended in another state."}, "notes": ["A learned potential took the relaxation's first steps, and DFT finished it. No distortion of lower symmetry was looked for, except any that an order of spins or orbitals brings, so the crystal may be unstable against one.", "The hull is built from a list of measured and predicted phases of these elements, in the same method. Most of those were relaxed by a learned potential and then loosely by DFT, which in a few left the potential's cell as it was.", "The energies of the metals with a U, and of O₂, F₂ and Cl₂, each have a shift that is fitted to measured formation enthalpies.", "In our tests on fluorides of Cr and Co, the method favoured the metal's higher valence by about 0.2 eV per metal atom, which bears on the energy above the hull.", "The formation energy is relative to fcc Sr (ferromagnetic in r²SCAN, unlike the real metal; the moments lower that metal by about 8 meV per Sr atom), fcc Ca, Ni's fitted energy and F₂'s fitted energy.", "Our list of phases has no other structure of this formula, so none was compared.", "In our tests on five chlorides and bromides, the gap in r²SCAN with a U was up to 1.5 eV too narrow. We have tested no fluoride, whose gap may be several eV too narrow.", "r²SCAN+U can choose the wrong magnetic order, or give one to a crystal that really has none."], "caution": "Some of these results are doubtful; see the notes after them.", "structure": {"cell": {"a": 5.57, "c": 10.249}, "sites": [["Sr", "2b", 0, 0, 0], ["Ca", "2c", "1/3", "2/3", 0.25], ["Ni", "2d", "2/3", "1/3", 0.25], ["F", "12i", 0.0311, 0.3689, 0.6397]], "relaxed_in": "r²SCAN+U (U = 2.4 eV on Ni)", "before_relaxation": {"source": "a calculated one from the Alexandria database", "space_group": "P-31c", "cell": {"a": 5.642, "c": 10.288}, "sites": [["Sr", "2b", 0, 0, 0], ["Ca", "2c", "1/3", "2/3", 0.25], ["Ni", "2d", "2/3", "1/3", 0.25], ["F", "12i", 0.0303, 0.3685, 0.6394]]}}, "values": {"formation_energy_eV_per_atom": -3.536, "energy_above_hull_meV_per_atom": 71, "band_gap_eV": 5.53, "gap_is_direct": true, "least_direct_gap_eV": 5.53, "density_g_per_cm3": 3.62, "volume_Å3_per_atom": 15.3, "magnetic_order": "ferromagnetic", "kind_of_order_is_decided_in_this_method": false, "net_moment_μB_per_formula_unit": 2.0, "dimensions_of_bonding": 3, "is_polar": false, "nearest_neighbours_Å": {"Ni–F": 2.02, "Ca–F": 2.24, "Sr–F": 2.44}, "neighbours": {"Sr": "6 F at 2.44 Å [SrF₆ octahedron]", "Ca": "6 F at 2.24 Å [CaF₆ octahedron, angles 77 to 97°]", "Ni": "6 F at 2.02 Å [NiF₆ octahedron]", "F": "1 Ni at 2.02 Å, 1 Ca at 2.24 Å and 1 Sr at 2.44 Å"}, "shortest_distances_of_other_pairs_Å": {"Ca–Ni": 3.22}, "lowest_mixture_of_other_formulas": [{"formula": "CaF2", "space_group": "Fm-3m", "share_of_atoms": 0.333, "formation_energy_eV_per_atom": -4.259, "structure_is_from": "the Materials Project"}, {"formula": "NiF2", "space_group": "P4_2/mnm", "share_of_atoms": 0.333, "formation_energy_eV_per_atom": -2.309, "structure_is_from": "the Materials Project"}, {"formula": "SrF2", "space_group": "Fm-3m", "share_of_atoms": 0.333, "formation_energy_eV_per_atom": -4.254, "structure_is_from": "the Materials Project"}], "energy_above_that_mixture_meV_per_atom": 71}, "notes_on_the_results": {"notes": ["The lowest orders that were compared lie within 1 meV per magnetic atom of each other, so in this method the crystal would order only below about 10 K, if at all, unless other pairs of spins couple more strongly.", "Through its 6 F, Sr shares corners with 6 Ca and 6 Ni. Through its 6 F, Ca shares edges with 3 Ni, and corners with 6 Sr. Through its 6 F, Ni shares edges with 3 Ca, and corners with 6 Sr.", "The magnetic order is undecided, since the lowest states are too close to rank with confidence.", "Occupations of the d shells' natural orbitals, out of 1 for each spin, with U = 2.4 eV on Ni: Ni, majority 1.00 × 5 and minority 1.00 × 3, 0.10 × 2.", "The band gap is direct, at a point near k = (0.54, −0.12, 0.17). Both edges of the gap belong to the minority spin. The valence bands are as high at a point near k = (0.5, −0.25, 0.25), to within 0.01 eV. The conduction bands are as low at M, to within 0.01 eV. Here k is in the reciprocal axes of the conventional cell."]}, "run_times": {"relaxation_and_ground_state": ["The learned potential PET-OMat, first guess at the structure, which DFT may not use (18 atoms): 8 s on 4 vCPUs (AMD EPYC).", "r²SCAN+U single point, 4 runs (18 atoms, spin-polarised): from 12 s to 16 s (both of those: 48 k-points, light settings) on 4 vCPUs (AMD EPYC), summing to 56 s.", "r²SCAN+U single point, 6 runs (spin-polarised): from 12 s (36 atoms, 32 k-points, light settings) to 21 s (18 atoms, 196 k-points) on 16 vCPUs, summing to 95 s.", "r²SCAN+U relaxation (18 atoms, 48 k-points, spin-polarised, 4 steps): 9 s on 16 vCPUs (AMD EPYC).", "r²SCAN+U single point (18 atoms, 48 k-points, light settings): 14 s on 4 vCPUs (AMD EPYC).", "r²SCAN+U single point with band energies, 2 runs (18 atoms, 196 k-points, spin-polarised): 23 s (bands at 51 k-points) and 24 s (bands at 37 k-points) on 16 vCPUs (AMD EPYC).", "Together these used 45 vCPU-minutes."]}}